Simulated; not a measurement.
{"material": "amorphous Ge₄₉Sb₁₄Se₃₇", "family": "selector and phase-change alloys", "design": {"base": "Ge", "second": "Sb", "second_percent": 14, "third": "Se", "third_percent": 37, "fourth": null, "fourth_percent": 0}, "nominal_atomic_percent": {"Ge": 49.0, "Sb": 14.0, "Se": 37.0}, "method": "One cell of this glass, which learned potentials quenched from the melt and DFT then relaxed. One cell's values scatter about the glass's. The melts were cooled under a load, which was chosen to bring six trial glasses near their measured densities. So fast a quench leaves more disorder than a real glass has, and the composition may really crystallise or unmix. VASP then calculated the cells in r²SCAN+rVV10 at one k-point, without spin. A cell counts as relaxed if no force is over 0.15 eV/Å. A learned potential proposes how the ions follow a strain or a field, and directions in which it slides are pinned. That can leave one cell's modulus a fifth too high. The moduli are Voigt's averages, an upper bound. Neighbours are counted within 0.4 Å of the sum of their covalent radii but not across four-membered rings, and their means are over the atoms. The mean bond length averages each kind of bond's median. The formation energy is from the elements' crystals and molecules, whose runs had their own cutoff and k-meshes, with no correction. The electrons' responses are plain r²SCAN's. The spectrum is of independent electrons on a finer mesh, with the empty bands raised by HSE06's shift. Tauc's line is fitted where α is 100,000 to 400,000 per cm. The index is at 1550 nm, from that spectrum alone. The index leaves out the defects' absorption, below the Tauc gap or under 0.25 eV in r²SCAN. A nearly gapless cell's index can be a fifth from the others'.", "check_against_measurements": {"summary": "Against measurements on chalcogenide films and glasses, this method's mean error, and its root-mean-square error in a change, were: density 3% low and 4% (32 cases, and 1 with no value); Young's modulus 14% low and 20% (32 cases); index 7% high and 11% (18 cases); dielectric constant κ 4% high and 24% (8 cases, and 2 with no value); Tauc gap 22% low and 29% (27 cases). Over amorphous materials of all sorts, they were 1% high and 2% for 50 bond lengths, and 1% high and 13% for 53 coordination numbers. Between like materials the Tauc gap did no better than predicting no change. There were too few cases to judge dielectric constant κ. No formation energy or thermal conductivity was compared.", "properties": {"density": {"bar": "met", "least_change_taken_as_resolved": "10%"}, "Young's modulus": {"bar": "missed, with an error in a change of 20%, against a bar of 13% and 44% for predicting no change", "least_change_taken_as_resolved": "22%"}, "refractive index": {"bar": "missed, with an error in a change of 11%, against a bar of 3.5% and 22% for predicting no change", "least_change_taken_as_resolved": "13%"}, "mean bond length": {"bar": "missed, with an error in a change of 2.7% among films, against a bar of 2% and 22% for predicting no change", "least_change_taken_as_resolved": "4%"}, "mean coordination number": {"bar": "missed, with an error in a change of 13% (15% among films), against a bar of 10% and 69% for predicting no change", "least_change_taken_as_resolved": "17%"}}, "failed": {"Tauc gap, between like materials": "an error in a change of 29%, against a bar of 9% and 24% for predicting no change"}}, "atoms_in_the_cell": {"Ge": 49, "Sb": 14, "Se": 37}, "density_g_per_cm3": 5.063, "youngs_modulus_gpa": 42.175, "mean_coordination": 3.24, "mean_bond_length_angstrom": 2.54, "formation_energy_ev_per_atom": -0.054, "refractive_index": 3.898, "tauc_gap_ev": 0.801, "bulk_modulus_gpa": 27.641, "shear_modulus_gpa": 16.928, "hse06_gap_between_levels_at_gamma_ev": 0.853, "failures": ["It gave no response to a field. Its ε∞ was very uneven or far too large, as a level in the gap can make it, and is left out."], "structure_from_the_learned_potential": {"cubic_cell_side_angstrom": 13.933, "positions_angstrom": {"Ge": [[0.024, 10.799, 12.372], [5.463, 7.237, 4.316], [7.569, 3.712, 3.459], [7.439, 0.971, 12.82], [1.978, 13.526, 3.884], [4.349, 5.985, 9.984], [0.377, 2.7, 7.996], [6.895, 5.652, 12.813], [4.711, 12.46, 11.065], [9.604, 6.361, 5.132], [2.368, 7.737, 2.554], [8.51, 12.806, 11.657], [10.883, 9.931, 5.53], [2.519, 8.107, 6.74], [12.243, 9.138, 9.033], [3.004, 7.918, 9.218], [1.615, 8.802, 12.699], [9.051, 8.024, 8.293], [8.843, 4.232, 1.438], [12.648, 5.864, 2.756], [8.262, 5.661, 10.731], [8.343, 12.046, 4.247], [11.338, 13.276, 13.369], [7.124, 0.89, 8.913], [11.576, 7.929, 2.133], [10.364, 9.864, 13.039], [2.922, 2.451, 3.236], [1.248, 4.349, 11.42], [5.524, 9.838, 4.463], [7.145, 3.343, 13.821], [8.496, 6.566, 0.639], [9.522, 3.049, 7.091], [5.995, 0.223, 2.808], [11.798, 10.491, 11.146], [3.385, 10.25, 5.675], [10.606, 7.577, 13.84], [1.762, 10.635, 8.84], [9.017, 2.113, 4.682], [9.829, 8.4, 3.785], [1.077, 3.714, 4.427], [12.498, 11.94, 2.592], [0.281, 0.44, 10.881], [3.875, 0.568, 9.69], [0.826, 6.157, 3.926], [13.136, 1.907, 4.627], [10.652, 11.44, 0.982], [7.263, 5.57, 5.024], [6.578, 5.751, 8.838], [10.937, 2.955, 1.266]], "Sb": [[5.125, 11.445, 2.275], [12.039, 5.843, 12.42], [11.023, 1.058, 3.107], [5.434, 2.816, 2.066], [13.126, 4.272, 0.682], [4.192, 2.414, 11.577], [13.584, 9.954, 5.48], [4.292, 6.152, 12.653], [0.06, 7.201, 6.327], [4.311, 9.056, 12.681], [11.065, 13.036, 10.725], [8.018, 11.453, 1.466], [7.787, 10.443, 12.628], [10.26, 3.973, 11.104]], "Se": [[7.816, 8.219, 2.359], [2.41, 11.183, 3.523], [4.518, 6.418, 2.264], [7.132, 2.492, 10.627], [6.8, 4.165, 6.987], [6.808, 7.831, 7.635], [10.653, 12.241, 5.013], [9.144, 7.911, 10.632], [11.072, 4.694, 4.225], [13.302, 9.527, 2.589], [1.647, 1.945, 12.389], [3.041, 4.048, 9.615], [10.729, 1.7, 13.143], [13.357, 11.138, 8.027], [1.768, 0.809, 1.858], [10.461, 6.381, 7.363], [1.566, 0.629, 8.724], [0.999, 7.726, 10.591], [12.278, 2.077, 6.889], [3.788, 0.817, 4.817], [5.131, 0.13, 13.043], [3.214, 11.966, 7.259], [13.659, 12.611, 0.079], [13.347, 3.788, 9.832], [4.535, 9.52, 10.152], [9.183, 0.699, 7.876], [6.985, 12.581, 9.787], [5.106, 1.166, 7.742], [8.092, 0.148, 1.365], [0.18, 13.733, 5.346], [1.142, 7.153, 0.435], [7.309, 10.558, 5.858], [3.968, 6.374, 6.023], [1.922, 3.866, 6.65], [7.315, 0.292, 4.947], [10.069, 10.148, 7.909], [1.593, 12.096, 11.025]]}}, "structure_relaxed_by_dft": {"cubic_cell_side_angstrom": 13.899, "positions_angstrom": {"Ge": [[0.09, 10.712, 12.369], [5.371, 7.168, 4.24], [7.389, 3.613, 3.202], [7.54, 0.828, 12.984], [1.889, 13.457, 3.874], [4.481, 5.943, 9.933], [0.429, 2.747, 8.064], [7.05, 5.569, 12.571], [4.786, 12.42, 11.212], [9.406, 6.607, 4.906], [2.274, 7.726, 2.568], [8.538, 12.806, 11.579], [10.894, 9.763, 5.621], [2.508, 8.08, 6.813], [12.255, 9.156, 9.008], [3.1, 7.842, 9.233], [1.707, 8.791, 12.707], [9.039, 8.134, 8.241], [8.892, 4.162, 1.359], [12.486, 5.973, 2.899], [8.358, 5.584, 10.491], [8.355, 11.818, 4.136], [11.36, 13.152, 13.393], [6.991, 0.97, 8.816], [11.344, 8.017, 2.3], [10.403, 9.774, 12.993], [2.925, 2.437, 3.229], [1.295, 4.429, 11.452], [5.446, 9.783, 4.441], [8.068, 3.32, 13.116], [8.523, 6.487, 0.451], [9.246, 3.224, 6.956], [5.823, 0.205, 2.86], [11.831, 10.457, 11.126], [3.298, 10.218, 5.671], [10.708, 7.501, 13.861], [1.781, 10.618, 8.793], [8.809, 2.144, 4.632], [9.374, 8.793, 3.638], [1.084, 3.731, 4.44], [12.274, 11.963, 2.794], [0.337, 0.323, 11.094], [3.849, 0.579, 9.799], [0.723, 6.225, 4.039], [13.131, 1.92, 4.754], [10.561, 11.339, 1.036], [7.191, 5.532, 4.772], [6.652, 5.735, 8.68], [11.042, 2.943, 1.485]], "Sb": [[5.004, 11.378, 2.241], [11.988, 5.595, 12.508], [10.976, 1.097, 3.333], [5.241, 2.754, 1.841], [13.193, 4.329, 0.935], [4.232, 2.538, 11.627], [13.608, 9.917, 5.602], [4.465, 6.154, 12.629], [0.046, 7.15, 6.488], [4.434, 9.111, 12.652], [11.114, 13.033, 10.738], [7.848, 11.203, 1.256], [7.864, 10.34, 12.364], [10.05, 3.637, 11.318]], "Se": [[7.496, 8.133, 1.876], [2.32, 11.137, 3.463], [4.309, 6.285, 2.273], [6.865, 2.701, 10.381], [6.705, 4.135, 6.793], [6.784, 7.892, 7.609], [10.647, 12.12, 5.036], [9.449, 7.736, 10.516], [10.878, 4.796, 4.27], [13.156, 9.555, 2.684], [1.637, 2.003, 12.46], [3.084, 4.04, 9.62], [11.369, 1.644, 13.343], [13.361, 11.234, 8.071], [1.667, 0.807, 1.863], [10.31, 6.491, 7.136], [1.512, 0.634, 8.857], [1.086, 7.684, 10.596], [12.279, 2.26, 6.967], [3.753, 0.724, 4.775], [5.191, 0.208, 13.06], [3.212, 11.972, 7.198], [13.662, 12.453, 0.124], [13.413, 4.056, 9.77], [4.556, 9.533, 10.093], [9.074, 0.844, 7.827], [6.944, 12.63, 9.749], [4.929, 1.087, 7.717], [8.078, 0.052, 1.37], [0.142, 13.668, 5.429], [1.085, 7.139, 0.426], [7.16, 10.578, 5.891], [4.029, 6.371, 6.079], [2.06, 3.678, 6.627], [7.269, 0.203, 4.889], [10.099, 10.261, 7.987], [1.719, 12.0, 11.065]]}}, "run_times": ["melt and quench on a learned NEP in LAMMPS, and an anneal on PET-MAD-S 1.6, 6 runs (100 atoms): 1,129 to 1,670 s each on 4 vCPUs (AMD EPYC).", "r²SCAN+rVV10 relaxation in VASP, 6 runs (100 atoms): 551 to 2,717 s each on 16 vCPUs (AMD EPYC, Intel Xeon).", "r²SCAN response to a field in VASP, with no result: 4,942 s on 16 vCPUs (AMD EPYC).", "r²SCAN+rVV10 elastic constants in VASP, 6 runs (100 atoms): 595 to 1,759 s each on 16 vCPUs (AMD EPYC, Intel Xeon).", "HSE06 levels in VASP, 4 runs (100 atoms): 100 to 194 s each on 16 vCPUs (AMD EPYC, Intel Xeon).", "r²SCAN optical spectrum in VASP, 4 runs (100 atoms): 508 to 972 s each on 16 vCPUs (AMD EPYC).", "r²SCAN response to a field in VASP, 3 runs (100 atoms): 2,919 to 6,826 s each on 16 vCPUs (AMD EPYC).", "r²SCAN+rVV10 force constants in VASP, 2 runs (100 atoms): 541 to 619 s each on 16 vCPUs (AMD EPYC)."]}